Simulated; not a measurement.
{"formula": "BaNd2O4", "space_group": "Pnma", "property": "lattice thermal conductivity", "of": {"temperature_K": 600}, "method": {"name": "the phonons' Boltzmann equation with three-phonon, four-phonon and isotope scattering, and wave-like tunnelling between branches, on forces from r²SCAN", "program": "Our DFT code, phono3py 4.13 and FourPhonon 1.3, with our own scripts for the force constants", "known_error": "In our tests near 300 K, some in PBEsol, crystals that were too anharmonic for this method or had imaginary modes came out at 0.3 to 4 times the measured value."}, "notes": ["The crystal is taken as perfectly ordered, and any mixing of its elements on one kind of site, as in a solid solution, would usually lower the conductivity, and greatly if their masses differ widely.", "An element's sites are numbered in the order in which the structure lists them.", "Wavevectors q are in the reciprocal axes of the conventional cell.", "Our tests of these vibrations against measurement had no crystal with a partly filled 4f shell in the core.", "The remaining notes are on the crystal's structure and ground state.", "Nd is calculated as trivalent, with its 4f electrons held in the core, so their moment and levels are left out. Its PAW file is pslibrary's, regenerated with an added f projector that was set by agreement with VASP.", "The gap in r²SCAN is usually too narrow, but the 4f levels that are left out, above all Pr's and Tb's, can really lie inside a wide gap, and make the real one narrower still."], "caution": "Some of these results are doubtful; see the notes after them.", "structure": {"cell": {"a": 10.631, "b": 3.617, "c": 12.523}, "sites": [["Ba", "4c", 0.2495, 0.25, 0.1473], ["Nd", "4c", 0.075, 0.25, 0.8874], ["Nd", "4c", 0.0811, 0.25, 0.389], ["O", "4c", 0.0705, 0.25, 0.5771], ["O", "4c", 0.2873, 0.25, 0.8284], ["O", "4c", 0.376, 0.25, 0.5179], ["O", "4c", 0.4869, 0.25, 0.2828]], "relaxed_in": "r²SCAN", "starting_structure": "a calculated one from the Materials Project"}, "values": {"conductivity_W_per_m_K": null}, "ground_state": {"method": "r²SCAN", "program": "our DFT code", "energy_above_hull_meV_per_atom": 0, "magnetic_order_without_4f_moments": "none"}, "notes_on_the_results": {"notes": ["The conductivity isn't settled, since at 600 K the calculated widths of its phonons are on average 8.2% of their frequencies, and we trust this perturbation theory only up to 8%. The fitted force constants give no imaginary phonon.", "The solution itself came to 1.66 W/(m K), as a mean over directions. That and the figures below may be far off, and count as no values. In our tests, crystals that were too anharmonic mostly came out at 0.4 to 0.9 times their measured conductivities, but CuI at 4 times. The force constants were fitted to the forces in 50 randomly displaced supercells, with Born charges found by perturbation theory in our DFT code with r²SCAN.", "By direction, the solution came to 1.35 W/(m K) along a, 2.41 along b and 1.23 along c.", "The heat capacity is 2.32 MJ/(m³ K). In displacements as large as classical thermal motion's, the cubic forces are 24% of the harmonic ones. The strongest bonds set that figure, which says little of a loosely held atom. Over all the modes, most of which carry little heat, the phonons' widths are on average 8.2% of their frequencies. Four-phonon collisions make 18% of the scattering of those that carry the heat.", "Half of the heat is carried by phonons below 49 cm⁻¹, and nine tenths below 141, in a spectrum that reaches 567. Half is carried by free paths of over 8.9 nm, in modes that hold 0.84% of the heat capacity. Half is carried by phonons that are faster than 2.3 km/s, and half by those that live longer than 3.8 ps. These medians follow whichever modes still carry the heat, so more scattering can raise them.", "By frequency, in steps of 50 cm⁻¹ from zero, the shares of the heat are 51, 26, 14, 3, 0 and 1%, with 4% above 300. By branch, counted from the lowest at each wavevector, the first 6 carry 19, 22, 13, 3, 2 and 1%, and the other 78 together 40%.", "These are the 8 modes with the largest shares of the heat on this mesh of 195 wavevectors, each with its number of equivalent wavevectors, its frequency, speed and lifetime, and their joint share: branch 3 at q = (0, 1/13, 0), ×2, 40 cm⁻¹, 5.4 km/s, 13 ps, 5.1%; branch 2 at q = (1/5, 1/13, 1/3), ×8, 36 cm⁻¹, 2.6 km/s, 11 ps, 3.7%; branch 3 at q = (1/5, 1/13, 0), ×4, 48 cm⁻¹, 4.9 km/s, 6.1 ps, 3.3%; branch 2 at q = (0, 1/13, 1/3), ×4, 32 cm⁻¹, 2.5 km/s, 15 ps, 2.8%; branch 1 at q = (0, 0, 1/3), ×2, 24 cm⁻¹, 2.6 km/s, 20 ps, 2.5%; branch 1 at q = (1/5, 0, 0), ×2, 16 cm⁻¹, 2.5 km/s, 32 ps, 2.4%; branch 2 at q = (1/5, 1/13, 0), ×4, 26 cm⁻¹, 2.6 km/s, 14 ps, 2.2%; branch 2 at q = (0, 1/13, 0), ×2, 20 cm⁻¹, 2.7 km/s, 20 ps, 2.1%. The modes nearest Γ also stand for the longer waves that the mesh misses, so their shares, and those of the lowest frequencies, depend on the mesh. The four-phonon rates are sampled at random, so the lifetime and share of a mode that is scattered mostly that way can be far off.", "It would be 17% higher without four-phonon scattering, the same with one isotope of each element, and the same by relaxation times, which treat every collision as resisting the flow. Tunnelling between modes gives 33% of it, or 0.55 W/(m K), which is left out of the shares of the heat above. Our own correction for the longest sound waves, which phono3py's mesh samples poorly, gives 10% of the conductivity. In grains of 100 nm, whose walls scatter every phonon, it is 1.48 W/(m K), or 89% as much. That includes 0.55 W/(m K) of tunnelling, which was calculated again with the walls' scattering added to the modes' widths. Of the heat in those grains, tunnelling aside, half is carried below 57 cm⁻¹ and nine tenths below 161, and the lowest three branches carry 46%. With tunnelling, the conductivity within such a grain is 1.19 W/(m K) along a, 2.15 along b and 1.09 along c. Tunnelling isn't calculated again for the mean values without four-phonon scattering and with one isotope of each element, but is held at 0.55 W/(m K).", "By the fitted force constants, the lowest optical mode at Γ is 47 cm⁻¹, moving the atoms mostly along b, with 53% of its kinetic energy on Ba and 42% on Nd (42% on Nd2); and the lowest mode of the waves that double the cell, at q = (0, 0, 1/2), is 34 cm⁻¹, moving the atoms mostly along b, with 51% of its kinetic energy on Nd (29% on Nd2 and 22% on Nd1) and 39% on Ba. Under 40 cm⁻¹ the fit can be off by tens of cm⁻¹, and can hide a weak instability. A mode can be low because its atoms are heavy, so these shares needn't show which atom is held most loosely.", "At 600 K its phonons are strongly damped. Heat then also shifts their frequencies, which is left out, and can change the value by a third or more. The 4f levels of Nd, which scatter phonons and hold heat in a real crystal, are left out.", "A separate calculation of its harmonic spectrum, by frozen waves, found no imaginary mode at its own wavevectors.", "The remaining notes are on the crystal's structure and ground state.", "Learned potentials relaxed some other structures of this formula and put them higher, and DFT didn't calculate them, so one may still be lower."]}, "run_times": {"this_property": ["Drawing of randomly displaced supercells: 2 s on 4 vCPUs (Intel Xeon).", "Our DFT code, r²SCAN single point, 54 runs: from 12 s (112 atoms, 2 k-points) to 39 s (140 atoms, 4 k-points) on 16 vCPUs (AMD EPYC), summing to 18 min.", "Our DFT code, r²SCAN DFPT permittivity and Born charges with their ground state (28 atoms, 24 k-points, 24-point k-mesh for the field's response in a reduced basis): 4.0 min on 16 vCPUs (AMD EPYC).", "phono3py and FourPhonon, phonon Boltzmann transport with three-phonon scattering and randomly sampled four-phonon processes, after a fit of force constants to given forces (28 atoms, 195 three-phonon q-points): 5.9 min on 16 vCPUs (Intel Xeon).", "Together these used 7.4 vCPU-hours."]}}